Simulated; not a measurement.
{"formula": "RhPtZn4Ge2", "space_group": "P-6m2", "property": "plasma frequency and Fermi velocity", "method": {"name": "r²SCAN", "program": "The DFT code and BoltzTraP2 26.3.1", "known_error": "In our tests on 28 metals, its plasma frequencies missed the measured ones by 13% in the median and were mostly too high, most of all in the magnets Fe and FeSn, at 1.7 and 2.6 times the measured."}, "notes": ["BoltzTraP2 interpolated the bands from 364 irreducible k-points. The sums over the Fermi surface are at 300 K, without spin–orbit coupling. The plasma frequency is Drude's, unscreened. All electrons are taken to have one mean free path λ, which isn't calculated. Correlations that make electrons heavier are left out."], "values": {"plasma_frequency_eV": 4.85, "rms_fermi_velocity_1e5_m_per_s": 8.64, "resistivity_times_mean_free_path_1e-16_ohm_m2": 20.4, "lowest_plasma_frequency_eV": 1.89, "highest_plasma_frequency_eV": 5.78, "resistivity_times_mean_free_path_along_best_axis_1e-16_ohm_m2": 14.8, "resistivity_times_mean_free_path_along_worst_axis_1e-16_ohm_m2": 83.1}, "structure": {"cell": {"a": 4.208, "c": 8.087}, "sites": [["Rh", "1a", 0, 0, 0], ["Pt", "1d", "1/3", "2/3", 0.5], ["Zn", "2g", 0, 0, 0.3194], ["Zn", "2h", "1/3", "2/3", 0.1703], ["Ge", "1e", "2/3", "1/3", 0], ["Ge", "1f", "2/3", "1/3", 0.5]], "relaxed_in": "r²SCAN", "starting_structure": "a calculated one from the Open Quantum Materials Database"}, "ground_state": {"method": "r²SCAN", "program": "dft", "energy_above_hull_meV_per_atom": 71, "magnetic_order": "none"}, "notes_on_the_results": {"notes": ["The plasma frequency is 5.78 eV in the ab plane and 1.89 along c, with a root mean square of 4.85. On their own k-mesh, these sums have 0.19 states per eV and atom at the Fermi level.", "The resistivity times λ is 14.8 × 10⁻¹⁶ Ω m² in the ab plane and 83.1 along c, with a harmonic mean of 20.4."]}, "run_times": {"this_property": ["r²SCAN single point with band energies, 2 runs (8 atoms, 500 k-points): 19 s (bands at 64 k-points) and 26 s (bands at 150 k-points) on 4 vCPUs (AMD EPYC).", "r²SCAN single point with band energies, 3 runs (8 atoms, 500 k-points): from 10 s (bands at 320 k-points) to 16 s (bands at 364 k-points) on 16 vCPUs (AMD EPYC), summing to 40 s.", "BoltzTraP2, band interpolation and Boltzmann transport, 3 runs (8 atoms, 5 bands): from 6 s (64 irreducible k-points) to 7 s (364 irreducible k-points) on 4 vCPUs (AMD EPYC), summing to 20 s.", "Together these used 15 vCPU-minutes."]}}